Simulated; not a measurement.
{"step": "SiI3N(C(CH3)(NCH3))(CH3)* → SiI2N(C(CH3)(NCH3))(CH3)* + I*", "face": "CoSi(100)", "about": "Part of a network of reactions for the thermal atomic layer deposition of CoSi on itself. The slab was cut from the crystal at rev-vdW-DF2's lattice (a = 4.419 Å), and is 7.5 Å thick, with its lowest 50% of atoms held and Co and Si outermost. In rev-vdW-DF2 it had the lowest surface energy, by only 1 to 3%, of 29 endings of 6 low-index faces that aren't polar, each in its smallest cell, at chemical potentials midway between those of the film's equilibria with its two neighbouring solids. In rev-vdW-DF2's tests of this slab with Cl, CO and an adatom, a finer k-mesh than the energies' moved an energy of adsorption by up to 0.008 eV (0.5%), a wider cell (where the site was the same) by 0.005 eV (0.3%), and more held layers by 0.01 eV (0.7%), where the percentages are of those energies' mean size. The clean slab has no moment in rev-vdW-DF2, but r²SCAN+rVV10 has a magnetic state that is 20 meV an atom lower, which isn't used.", "method": "Plane-wave PAW DFT in our DFT code. rev-vdW-DF2 made the structures and vibrations, from starts that learned potentials proposed, and r²SCAN+rVV10, optB88-vdW and RPBE are single points on those structures. optB88-vdW is close kin to rev-vdW-DF2, so their agreement shows little, and RPBE has no dispersion, so it binds large fragments too weakly. A star marks what is adsorbed. Each fragment is alone in its cell on a clean face, where a film that grows is crowded and rough. Energies are electronic, with no zero-point energy unless they say so. The slab is Co64Si64, with its lowest 64 atoms held, in a cell of 1.56 nm² by 27.5 Å, with a dipole correction. Its k-mesh is 2×2 shifted for structures and 2×2 shifted for energies, which are extrapolated from a Gaussian smearing of 0.2 eV. Each energy had a search for lower electronic states. rev-vdW-DF2's also tested for a magnet, and the other methods have spin only where it found one. Wavenumbers are with the slab held still, so by the reduced mass the stretch of a bond to one of its atoms is too low, by up to about half where that atom is much the lighter. Reactants and products are each at their lowest found, and apart, from runs that aren't among those timed here. For a metal complex that any cycle doses, a whole silane, H2, O2, O3 and N2O, that is only among the forms in which it lands from the gas. Free molecules and solids were relaxed in rev-vdW-DF2 too, in cells and meshes of their own, and each method has one cutoff for them and the slab. Atoms count as bonded within 1.22 times the sum of their covalent radii plus 0.1 Å, and hollows of different stacking aren't told apart.", "search": "The learned potential PET-MAD began 18 scans and 40 guesses with the bonds half made, and refined the lowest, which it also tried at 24 other places. Another learned potential climbed from 32 copies of the lowest tops. DFT tried 3 of the lowest paths, and a lower one may exist. Moves between sites and conformers are taken to be faster than the step. One calculator jumped between all these structures, which is the likely cause of any warning on its trajectory's energy.", "known_errors": ["Against 15 barriers of small molecules on Ru, Rh, Ir and NiAl, derived from measurements (three are those of functionals that match molecular beams, one of them RPBE), the mean absolute error was 0.41 eV (46% of the mean size) in rev-vdW-DF2, 0.50 (55%) in r²SCAN+rVV10, 0.35 (39%) in optB88-vdW and 0.16 (18%) in RPBE. On average rev-vdW-DF2 put the 7 from the gas 0.56 eV (77%) too low, the 5 splittings on the surface 0.29 eV (31%) too low and the 3 recombinations 0.28 eV (22%) too high. In rev-vdW-DF2, 29 differences between them of over 0.2 eV (0.87 on average) were 58% off, and 86% had the right sign. So rev-vdW-DF2 missed our pass mark (0.2 eV and 25%, with differences under 50% off and 85% right in sign). RPBE met it. Trends between faces are barely tested. No measured case had a halogen, a precursor or a large ligand, or was on Mo or a silicide.", "A random 162 steps were searched again on PET-MAD alone, about three times as hard and from another seed. In rev-vdW-DF2 its top was over 0.1 eV lower (about 14% of a typical barrier) in 24, and that much higher in 11. Only 10 of the lower ones were converged saddles that lead to the products, and those were at most 0.5 eV lower.", "As a test of the program alone, VASP made r²SCAN+rVV10 single points on the same structures for 1099 steps of smaller fragments without spin. Its barriers differed from our DFT code's by a mean 0.004 eV (0.6% of their mean size), and by at most 0.03."], "outcome": "The top is a saddle that was converged on DFT's forces, with a negative curvature along its mode. DFT relaxations from its two sides gave the structures before and after it. Those could stop at 0.05 eV/Å, so either may be a shelf and no true minimum. The saddle's mode hardly changes the reacting Si–I distance, so it's mainly another motion, such as a turn, a slide or an approach to the slab.", "top_above_the_reactants_eV": {"rev-vdW-DF2": 0.05, "r²SCAN+rVV10": 0.19, "optB88-vdW": -0.01, "RPBE": -0.2, "range": "0.39 eV, 347% of their mean size (0.20 eV without RPBE)"}, "top_above_the_free_molecule_eV": {"rev-vdW-DF2": -1.95, "r²SCAN+rVV10": -2.08, "optB88-vdW": -2.04, "RPBE": 0.25, "range": "2.33 eV, 147% of their mean size (0.13 eV without RPBE)", "signs": "differ, but only by RPBE's"}, "reaction_energy_eV": {"rev-vdW-DF2": -1.83, "r²SCAN+rVV10": -1.96, "optB88-vdW": -1.69, "RPBE": -1.82, "range": "0.27 eV, 15% of their mean size (0.27 eV without RPBE)", "signs": "agree"}, "rates": {"about": "By transition-state theory, at kT/h over the highest in free energy of the top and the two sides, with no tunnelling, diffusion or count of equivalent paths. Where two fragments meet, a constant is per site, and is to be multiplied by both coverages. The adsorbate's atoms vibrate harmonically on a rigid slab, with imaginary modes and those under 50 cm⁻¹ raised to that, which understates the entropy of what is loosely bound.", "°C": [200, 300, 400], "forward": {"rev-vdW-DF2_zero_point_change_to_the_top_eV": 0.0, "rev-vdW-DF2_prefactor_over_the_top_at_300_°C_per_s": "2.0e+13", "log10_rate_constant_per_s": {"rev-vdW-DF2": [12.8, 12.9, 13.0], "r²SCAN+rVV10": [11.2, 11.6, 11.9], "optB88-vdW": [13.0, 13.1, 13.1], "RPBE": [13.0, 13.1, 13.1], "range": [1.8, 1.5, 1.2], "range_without_RPBE": [1.8, 1.5, 1.2]}}, "backward": {"rev-vdW-DF2_zero_point_change_to_the_top_eV": -0.02, "rev-vdW-DF2_prefactor_over_the_top_at_300_°C_per_s": "4.8e+12", "log10_rate_constant_per_s": {"rev-vdW-DF2": [-7.2, -3.7, -1.2], "r²SCAN+rVV10": [-10.1, -6.1, -3.3], "optB88-vdW": [-5.5, -2.3, 0.0], "RPBE": [-6.9, -3.5, -1.1], "range": [4.6, 3.8, 3.3], "range_without_RPBE": [4.6, 3.8, 3.3]}}, "from_the_gas": {"about": "Of an ideal gas that is trapped at every collision, and then either leaves or takes this step, on 15 sites a nm².", "collisions_per_site_and_s_at_10_Pa": [3600.0, 3300.0, 3000.0], "log10_chance_per_collision": {"rev-vdW-DF2": [0.0, 0.0, 0.0], "r²SCAN+rVV10": [0.0, 0.0, 0.0], "optB88-vdW": [0.0, 0.0, 0.0], "RPBE": [-13.8, -12.7, -12.0], "range": [13.8, 12.7, 12.0], "range_without_RPBE": [0.0, 0.0, 0.0]}}}, "in_rev-vdW-DF2": {"apart": {"SiI3N(C(CH3)(NCH3))(CH3)*": "N to 1 Co and 1 Si; C to 1 Co; I to 1 Co (×2)", "SiI2N(C(CH3)(NCH3))(CH3)*": "N to 1 Co; N to 1 Si; Si to 2 Co and 2 Si; I to 1 Co (×2)", "I*": "I to 1 Co and 1 Si"}, "along_the_path": {"before": {"eV_against_the_top_on_the_structures_mesh": -0.03, "parting_Si16–I18_Å": 2.52, "bonded": "N to 1 Co; I to 1 Co (×2)"}, "top": {"eV_against_the_top_on_the_structures_mesh": 0.0, "parting_Si16–I18_Å": 2.55, "bonded": "N to 1 Co; I to 1 Co (×2)"}, "after": {"eV_against_the_top_on_the_structures_mesh": -1.82, "parting_Si16–I18_Å": 5.0, "bonded": "N to 1 Co; N to 1 Si; Si to 1 Co and 1 Si; I to 1 Co and 1 Si; I to 1 Co"}}, "at_the_top": {"bonds_to_the_slab_Å": {"N5–Co(s)": [1.98], "I18–Co(s)": [2.64], "I19–Co(s)": [2.5]}, "own_bonds_Å": {"C1–N5": 1.47, "N5–C6": 1.31, "C6–C7": 1.5, "C6–N11": 1.42, "N11–C12": 1.48, "N11–Si16": 1.78, "Si16–I17": 2.54, "Si16–I18": 2.55, "Si16–I19": 2.71}, "bader_charge_e": -0.15, "bader_charges_e": {"C1": 0.29, "N5": -1.09, "C6": 0.95, "C7": 0.01, "N11": -1.43, "C12": 0.28, "Si16": 1.5, "I17": -0.43, "I18": -0.29, "I19": -0.2}, "work_function_eV": {"clean": 4.79, "with_it": 4.24}, "d_band_centre_of_the_bonded_atoms_when_clean_eV": -1.05, "largest_move_of_a_slab_atom_Å": 0.22, "wavenumbers_cm-1": "32i 29 37 39 40 57 70 83 91 109 124 126 142 163 170 181 205 215 243 268 312 360 372 414 454 489 582 682 819 952 991 1022 1034 1075 1084 1113 1153 1226 1352 1376 1389 1402 1414 1418 1433 1437 1448 1515 2913 2913 2926 2987 2989 3002 3014 3027 3061", "structure_Å": "C1 0.00 0.00 2.54; H2 -0.32 0.11 3.59; H3 -0.64 0.63 1.90; H4 1.04 0.37 2.44; N5 -0.10 -1.40 2.09; C6 0.24 -2.30 2.97; C7 0.89 -1.92 4.27; H8 1.66 -1.14 4.13; H9 0.14 -1.52 4.97; H10 1.35 -2.78 4.76; N11 -0.08 -3.66 2.75; C12 -1.54 -3.92 2.81; H13 -1.76 -4.89 2.34; H14 -2.08 -3.14 2.25; H15 -1.89 -3.93 3.85; Si16 0.98 -5.03 3.13; I17 0.96 -5.47 5.63; I18 3.32 -4.19 2.56; I19 -0.03 -7.46 2.50; Co(s) -0.43 -1.60 0.15; Co(s) 2.68 -4.68 0.04; Co(s) -0.42 -7.79 0.05"}}, "notes": ["SiI3N(C(CH3)(NCH3))(CH3)* is taken as it lands from the gas, with no full bond from its Si to the slab. A form with one may be much lower, and may be the one in which it lands on another face.", "Whatever has over nine atoms other than H is in a wider cell than the rest. Each energy is taken against its own cell's clean slab.", "In RPBE the reactant lies above the free molecule at this structure, so that method's rates here mean little.", "In RPBE the top lies below the reactants or the products, so the barrier is only the rise to the higher of those."], "run_times": ["a search for a fragment's poses with the learned potential PET-MAD (147 atoms): 1,916 s on 16 vCPUs (AMD EPYC).", "a search for a step's saddles with the learned potential PET-MAD (147 atoms): 3,091 s on 16 vCPUs (Intel Xeon).", "rev-vdW-DF2 search for a saddle and its ends in our DFT code, with the learned potential PET-MAD choosing the steps, 2 runs (147 atoms): 323 to 4,261 s each on 16 vCPUs (AMD EPYC).", "rev-vdW-DF2 relaxation of a slab in our DFT code (128 atoms): 64 s on 16 vCPUs (AMD EPYC).", "rev-vdW-DF2 single point on a slab in our DFT code, with a search for lower electronic states, 3 runs (128 to 147 atoms): 39 to 2,670 s each on 16 vCPUs (AMD EPYC).", "r²SCAN+rVV10 single point on a slab in our DFT code, with a search for lower electronic states, 2 runs (128 to 147 atoms): 226 to 346 s each on 16 vCPUs (AMD EPYC).", "optB88-vdW single point on a slab in our DFT code, with a search for lower electronic states, 2 runs (128 to 147 atoms): 64 to 127 s each on 16 vCPUs (AMD EPYC, Intel Xeon).", "RPBE single point on a slab in our DFT code, with a search for lower electronic states, 2 runs (128 to 147 atoms): 42 to 126 s each on 16 vCPUs (AMD EPYC, Intel Xeon).", "searches for saddles and their ends with a learned potential, and not DFT (147 atoms): 42 s on one shared H100.", "rev-vdW-DF2 force constants of an adsorbate by finite differences in our DFT code, 4 runs (147 atoms): 774 to 1,651 s each on 16 vCPUs (AMD EPYC, Intel Xeon)."]}